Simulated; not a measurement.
{"formula": "C16H14CoN4O2S2", "space_group": "P-1", "property": "altermagnetism and spin splitting", "method": {"name": "r²SCAN+rVV10", "program": "dft", "known_error": "Its classing of a given order agreed with a second analysis for all 137 antiferromagnets in our tests, so it is as sure as the calculated order and structure."}, "notes": ["In the calculated order, spins are opposed in all of the Co–Co pairs at 5.57 Å and in none at 8.01 Å. The real crystal's pattern can be another.", "The remaining notes are on the crystal's structure and ground state.", "Without a U, the gap in r²SCAN+rVV10 of a compound with moments on an open d shell can be several times too narrow.", "r²SCAN+rVV10 can choose the wrong magnetic order, or give one to a crystal that really has none."], "caution": "The crystal's structure or ground state is in some doubt; see the notes after the results.", "values": {"is_altermagnet": false, "largest_spin_moment_within_a_sphere_μB": 2.47}, "structure": {"cell": {"a": 5.568, "b": 8.272, "c": 10.01, "alpha": 79.19, "beta": 85.57, "gamma": 67.53}, "sites": [["Co", "1a", 0, 0, 0], ["C", "2i", 0.0102, 0.5113, 0.7586], ["C", "2i", 0.057, 0.3574, 0.8539], ["C", "2i", 0.1039, 0.1594, 0.4536], ["C", "2i", 0.1845, 0.4402, 0.3373], ["C", "2i", 0.2495, 0.2792, 0.4471], ["C", "2i", 0.2639, 0.7011, 0.2338], ["C", "2i", 0.3241, 0.5494, 0.3308], ["C", "2i", 0.5833, 0.9001, 0.8724], ["O", "2i", 0.4183, 0.2507, 0.5289], ["N", "2i", 0.0753, 0.7492, 0.1418], ["N", "2i", 0.243, 0.0644, 0.1008], ["H", "2i", 0.1065, 0.7675, 0.5447], ["H", "2i", 0.1257, 0.5904, 0.7613], ["H", "2i", 0.1482, 0.0954, 0.3636], ["H", "2i", 0.163, 0.0583, 0.5443], ["H", "2i", 0.207, 0.3172, 0.9294], ["H", "2i", 0.3675, 0.7889, 0.23], ["H", "2i", 0.4791, 0.518, 0.4014], ["S", "2i", 0.3439, 0.8476, 0.8386]], "relaxed_in": "r²SCAN+rVV10", "starting_structure": "a measured one from the Crystallography Open Database"}, "ground_state": {"method": "r²SCAN+rVV10", "program": "dft", "energy_above_hull_meV_per_atom": 253, "magnetic_order": "antiferromagnetic"}, "notes_on_the_results": {"notes": ["It isn't an altermagnet, since a translation takes one spin's atoms to the other's, which makes the two spins' bands the same at every k-point. None of the orders that were searched is one.", "The remaining notes are on the crystal's structure and ground state.", "The crystal's relaxation moved far from the starting structure.", "Its volume ends 9% smaller than in the measured structure from which it began. The calculation leaves out thermal and zero-point expansion.", "An atom of Co has a shortest bond of 2.02 Å, against 2.22 in the starting structure."]}}